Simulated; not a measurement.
{"step": "AlH(CH3)2F* → AlH(CH3)2* + F*", "face": "IrAl(110)", "about": "Part of a network of reactions for the thermal atomic layer deposition of IrAl on itself. The slab was cut from the crystal at rev-vdW-DF2's lattice (a = 3.006 Å), and is 6.5 Å thick, with its lowest 50% of atoms held and Al and Ir outermost. In rev-vdW-DF2 it had the lowest surface energy, by only 1 to 3%, of 8 endings of 5 low-index faces that aren't polar, each in its smallest cell, at chemical potentials midway between those of the film's equilibria with its two neighbouring solids. In rev-vdW-DF2's tests of this slab with Cl, CO and an adatom, a finer k-mesh than the energies' moved an energy of adsorption by up to 0.04 eV (2.2%), a wider cell (where the site was the same) by 0.02 eV (1.0%), and more held layers by 0.08 eV (4.1%), where the percentages are of those energies' mean size.", "method": "Plane-wave PAW DFT in our DFT code. rev-vdW-DF2 made the structures and vibrations, from starts that learned potentials proposed, and r²SCAN+rVV10, optB88-vdW and RPBE are single points on those structures. optB88-vdW is close kin to rev-vdW-DF2, so their agreement shows little, and RPBE has no dispersion, so it binds large fragments too weakly. A star marks what is adsorbed. Each fragment is alone in its cell on a clean face, where a film that grows is crowded and rough. Energies are electronic, with no zero-point energy unless they say so. The slab is Al32Ir32, with its lowest 32 atoms held, in a cell of 1.02 nm² by 25 Å, with a dipole correction. Its k-mesh is 2×2 shifted for structures and 3×3 for energies, which are extrapolated from a Gaussian smearing of 0.2 eV. Each energy had a search for lower electronic states. rev-vdW-DF2's also tested for a magnet, and the other methods have spin only where it found one. Wavenumbers are with the slab held still, so by the reduced mass the stretch of a bond to one of its atoms is too low, by up to about half where that atom is much the lighter. Reactants and products are each at their lowest found, and apart, from runs that aren't among those timed here. For a metal complex that any cycle doses, a whole silane, H2, O2, O3 and N2O, that is only among the forms in which it lands from the gas. Atoms count as bonded within 1.22 times the sum of their covalent radii plus 0.1 Å, and hollows of different stacking aren't told apart.", "search": "The learned potential PET-MAD began 18 scans and 40 guesses with the bonds half made, and refined the lowest, which it also tried at 24 other places. Another learned potential climbed from 32 copies of the lowest tops. A second search began from a low pose of AlH(CH3)2F* that DFT had relaxed, and DFT also tried pulling that apart. DFT tried 5 of the lowest paths, and a lower one may exist. Moves between sites and conformers are taken to be faster than the step. One calculator jumped between all these structures, which is the likely cause of any warning on its trajectory's energy.", "known_errors": ["Against 15 barriers of small molecules on Ru, Rh, Ir and NiAl, derived from measurements (three are those of functionals that match molecular beams, one of them RPBE), the mean absolute error was 0.41 eV (46% of the mean size) in rev-vdW-DF2, 0.50 (55%) in r²SCAN+rVV10, 0.35 (39%) in optB88-vdW and 0.16 (18%) in RPBE. On average rev-vdW-DF2 put the 7 from the gas 0.56 eV (77%) too low, the 5 splittings on the surface 0.29 eV (31%) too low and the 3 recombinations 0.28 eV (22%) too high. In rev-vdW-DF2, 29 differences between them of over 0.2 eV (0.87 on average) were 58% off, and 86% had the right sign. So rev-vdW-DF2 missed our pass mark (0.2 eV and 25%, with differences under 50% off and 85% right in sign). RPBE met it. Trends between faces are barely tested. No measured case had a halogen, a precursor or a large ligand, or was on Mo or a silicide.", "In all 26 whole reactions that were checked against tabulated enthalpies (of metal halides, carbonyls and RuO₄), all four methods put the way from the gaseous precursor to the film too far uphill, by a mean 1.6 to 1.9 eV a molecule (47% to 57% of the mean size). Their spread doesn't show this error, and how it's shared among the steps is unknown.", "A random 162 steps were searched again on PET-MAD alone, about three times as hard and from another seed. In rev-vdW-DF2 its top was over 0.1 eV lower (about 14% of a typical barrier) in 24, and that much higher in 11. Only 10 of the lower ones were converged saddles that lead to the products, and those were at most 0.5 eV lower.", "As a test of the program alone, VASP made r²SCAN+rVV10 single points on the same structures for 1099 steps of smaller fragments without spin. Its barriers differed from our DFT code's by a mean 0.004 eV (0.6% of their mean size), and by at most 0.03."], "outcome": "The top is a saddle that was converged on DFT's forces, with a negative curvature along its mode. DFT relaxations from its two sides gave the structures before and after it. Those could stop at 0.05 eV/Å, so either may be a shelf and no true minimum.", "top_above_the_reactants_eV": {"rev-vdW-DF2": 1.15, "r²SCAN+rVV10": 1.4, "optB88-vdW": 1.02, "RPBE": 0.95, "range": "0.45 eV, 40% of their mean size (0.38 eV without RPBE)"}, "reaction_energy_eV": {"rev-vdW-DF2": 0.99, "r²SCAN+rVV10": 1.25, "optB88-vdW": 0.86, "RPBE": 0.73, "range": "0.52 eV, 54% of their mean size (0.39 eV without RPBE)", "signs": "agree"}, "rates": {"about": "By transition-state theory, at kT/h over the highest in free energy of the top and the two sides, with no tunnelling, diffusion or count of equivalent paths. Where two fragments meet, a constant is per site, and is to be multiplied by both coverages. The adsorbate's atoms vibrate harmonically on a rigid slab, with imaginary modes and those under 50 cm⁻¹ raised to that, which understates the entropy of what is loosely bound.", "°C": [200, 300, 400], "forward": {"rev-vdW-DF2_zero_point_change_to_the_top_eV": -0.06, "rev-vdW-DF2_prefactor_over_the_top_at_300_°C_per_s": "4.9e+13", "log10_rate_constant_per_s": {"rev-vdW-DF2": [2.0, 4.1, 5.6], "r²SCAN+rVV10": [-0.6, 1.9, 3.7], "optB88-vdW": [3.5, 5.3, 6.6], "RPBE": [4.2, 5.9, 7.1], "range": [4.8, 4.0, 3.4], "range_without_RPBE": [4.1, 3.4, 2.9]}}, "backward": {"rev-vdW-DF2_zero_point_change_to_the_top_eV": 0.01, "rev-vdW-DF2_prefactor_over_the_top_at_300_°C_per_s": "5.1e+11", "log10_rate_constant_per_s": {"rev-vdW-DF2": [9.9, 10.2, 10.4], "r²SCAN+rVV10": [9.9, 10.2, 10.4], "optB88-vdW": [9.9, 10.2, 10.4], "RPBE": [9.2, 9.6, 9.9], "range": [0.7, 0.6, 0.5], "range_without_RPBE": [0.0, 0.0, 0.0]}}}, "in_rev-vdW-DF2": {"apart": {"AlH(CH3)2F*": "Al to 2 Al and 2 Ir; C to 1 Ir; F to 1 Al; H to 1 Ir", "AlH(CH3)2*": "Al to 2 Al and 2 Ir; H to 1 Ir", "F*": "F to 1 Al"}, "along_the_path": {"before": {"eV_against_the_top_on_the_structures_mesh": -0.59, "parting_Al1–F10_Å": 1.84, "bonded": "Al to 1 Al and 1 Ir; F to 1 Al; H to 1 Ir"}, "top": {"eV_against_the_top_on_the_structures_mesh": 0.0, "parting_Al1–F10_Å": 2.71, "bonded": "Al to 1 Al and 2 Ir; F to 1 Al; H to 1 Ir"}, "after": {"eV_against_the_top_on_the_structures_mesh": -0.27, "parting_Al1–F10_Å": 4.01, "bonded": "Al to 2 Al and 2 Ir; F to 1 Al; H to 1 Ir"}}, "at_the_top": {"bonds_to_the_slab_Å": {"Al1–Ir(s)": [2.57, 3.12], "Al1–Al(s)": [2.82], "F10–Al(s)": [1.73], "H11–Ir(s)": [1.64]}, "own_bonds_Å": {"Al1–C2": 1.96, "Al1–C6": 1.99}, "bader_charge_e": -0.4, "bader_charges_e": {"Al1": 2.16, "C2": -0.72, "C6": -0.74, "F10": -0.9}, "work_function_eV": {"clean": 5.22, "with_it": 5.34}, "d_band_centre_of_the_bonded_atoms_when_clean_eV": -1.69, "largest_move_of_a_slab_atom_Å": 0.56, "wavenumbers_cm-1": "123i 65 81 85 94 131 148 154 159 169 235 408 509 547 575 600 618 644 664 708 1168 1182 1371 1379 1396 1398 1953 2902 2918 2976 2987 2992 3002", "structure_Å": "Al1 0.00 0.00 2.16; C2 -1.20 0.78 3.49; H3 -1.96 1.46 3.07; H4 -1.75 -0.03 4.01; H5 -0.64 1.34 4.26; C6 1.82 -0.40 2.86; H7 2.28 0.55 3.18; H8 1.59 -1.00 3.75; H9 2.58 -0.96 2.30; F10 -0.14 -2.70 2.26; H11 -1.86 -0.53 1.25; Al(s) 1.65 -0.58 -0.05; Ir(s) 0.74 1.91 -0.19; Ir(s) -0.99 -0.60 -0.14; Al(s) -0.11 -3.01 0.56"}}, "notes_on_the_results": {"doubts": ["AlH(CH3)2* is 0.72 eV higher in rev-vdW-DF2 in the lowest pose found with no bond past the usual limit."]}, "run_times": ["a search for a fragment's poses with the learned potential PET-MAD (75 atoms): 717 s on 16 vCPUs (Intel Xeon).", "a search for a step's saddles with the learned potential PET-MAD, 2 runs (75 atoms): 1,184 to 1,409 s each on 16 vCPUs (AMD EPYC).", "rev-vdW-DF2 search for a saddle and its ends in our DFT code, with the learned potential PET-MAD choosing the steps, 5 runs (75 atoms): 235 to 3,173 s each on 16 vCPUs (AMD EPYC, Intel Xeon).", "rev-vdW-DF2 relaxation of a slab in our DFT code (64 atoms): 18 s on 16 vCPUs (AMD EPYC).", "rev-vdW-DF2 single point on a slab in our DFT code, with a search for lower electronic states, 3 runs (64 to 75 atoms): 13 to 364 s each on 16 vCPUs (AMD EPYC, Intel Xeon).", "r²SCAN+rVV10 single point on a slab in our DFT code, with a search for lower electronic states, 2 runs (64 to 75 atoms): 79 to 420 s each on 16 vCPUs (AMD EPYC, Intel Xeon).", "optB88-vdW single point on a slab in our DFT code, with a search for lower electronic states, 2 runs (64 to 75 atoms): 30 to 41 s each on 16 vCPUs (AMD EPYC).", "RPBE single point on a slab in our DFT code, with a search for lower electronic states, 2 runs (64 to 75 atoms): 19 to 93 s each on 16 vCPUs (AMD EPYC, Intel Xeon).", "searches for saddles and their ends with a learned potential, and not DFT (75 atoms): 31 s on one shared H100.", "rev-vdW-DF2 force constants of an adsorbate by finite differences in our DFT code, 2 runs (75 atoms): 449 to 506 s each on 16 vCPUs (AMD EPYC)."]}